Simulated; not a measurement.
{"material": "amorphous Al₀.₇Zr₀.₃O₁.₂N₀.₃ on Ge", "family": "amorphous insulators on silicon, germanium and other cubic channels", "design": {"channel": "Ge", "host": "Al", "guest": "Zr", "share": 0.3, "nitrogen": 0.2}, "what": "one periodic stack of amorphous Al₀.₇Zr₀.₃O₁.₂N₀.₃ and Ge(001), with two interfaces", "formula": "Al40Zr17Ge88N20O80", "method": "A stack is periodic, with two abrupt interfaces on Ge(001), and has no native oxide, interlayer, hydrogen or fixed charge. The insulator has just enough extra anions to take the electrons of the faces' cut bonds. The insulator was melted and quenched between the faces by the learned potential PET-MAD, with every mass set to 25 u, under restraints that keep the channel whole, its back bonds free of anions, the anions apart and the film unpolarised. Then r²SCAN relaxed it for up to about eight steps at one k-point, with the channel's inner planes held, and lined up the two sides by the potentials at their atoms. The insulator's edges are medians over 6 cells of the glass alone, which PET-MAD quenched and r²SCAN relaxed. They are from PBE0 with 1/ε∞ of exact exchange, in one snapshot of PET-MAD's zero-point and 300 K vibrations. The channel's edges are HSE06's at r²SCAN's lattice, with the valence edge raised as spin–orbit coupling raises r²SCAN's. The code is our DFT code, but for the channel's lattice and spin–orbit shift and the glass's ε∞, which are VASP's.", "check_against_measurements": {"summary": "This method failed its check, against internal photoemission from one group on 12 channels and photoemission from seven groups on silicon. Between channels, a change in the insulator's conduction edge over the channel's valence edge was 0.68 eV off (root mean square), where 0.5 was allowed and predicting no change gives 0.70. A change of insulator was 0.69 eV off for electrons, against 0.64, and 0.87 for holes, against 0.92. Without silica, both were about twice as far off as predicting no change. Against internal photoemission, the conduction edges of insulators other than silica lay 0.5 eV too low on silicon, on average, and 0.5 eV too high on germanium. Barriers for holes were 0.7 eV too high on average, and Al₂O₃'s and HfO₂'s on silicon 0.9 to 2.3 eV too high. Nine of the alloy channels weren't compared, SiGe among them. The channel's gap, which the barrier for electrons subtracts, is unchecked, as are the density, the permittivity and the bonds.", "properties": {}}, "caveats": ["The potential feels no long-range field, and it sets where the ions near the interface end up, and so the interface's dipole. Melting eight pairs again in r²SCAN moved their mean barriers by up to 0.7 eV, and the standard errors leave that out.", "A stack has a gap if r²SCAN gives it over 0.3 eV at its one k-point. The others are averaged in, and the mean is unsound if they are the majority.", "By our own rule, a cell is partly crystallised if its cations' strongest Bragg peak is over half a perfect crystal's. Glassy ones have 0.15 to 0.4 of it, and some lie between.", "The hybrid's gaps of these glasses can miss those of real films by about 2 eV either way. Silica's is 9.9 eV against a measured 8.9 (Afanas'ev and Stesmans, 2000)."], "against_photoemission": "This very pair wasn't compared. In the check's Al₂O₃ on Ge, the insulator's conduction edge over the channel's valence edge is 0.58 eV above one group's measured value, and the barrier for holes is 0.48 eV above what follows from that group's gap of the insulator. Nitrogen moves the valence edge, and this design may miss by another amount.", "this_stack": {"electron_barrier_ev": 2.71, "hole_barrier_ev": 1.852, "r2scan_gap_at_one_k_point_ev": 0.189}, "mean_of_all_stacks": {"electron_barrier_ev": 2.016, "hole_barrier_ev": 2.547, "percent_with_a_gap": 70.0}, "partly_crystallised": false, "strongest_bragg_peak_of_the_cations": 0.193, "mean_atom_of_the_channel_faces": {"bonds_to_insulator_anions": 1.75, "bonds_to_insulator_cations": 0.188, "bonds_along_the_face": 0.25, "share_with_under_four_bonds": 0.0}, "largest_force_left_ev_angstrom": 0.123, "quench_ps": 14.1, "structure_from_learned_potential": {"lattice_angstrom": [[11.361, 0.0, 0.0], [0.0, 11.361, 0.0], [0.0, 0.0, 31.349]], "sites_fractional": [["Ge", 0.0086, 0.0258, 0.4555], ["Ge", 0.2388, 0.2328, 0.4467], ["Ge", 0.0125, 0.4984, 0.4534], ["Ge", 0.2134, 0.7128, 0.4531], ["Ge", 0.5565, 0.0524, 0.4584], ["Ge", 0.7067, 0.2176, 0.4528], ["Ge", 0.5171, 0.5216, 0.4484], ["Ge", 0.7367, 0.7057, 0.4531], ["Ge", 0.1264, 0.3738, 0.4052], ["Ge", 0.3877, 0.1133, 0.41], ["Ge", 0.1164, 0.8719, 0.4112], ["Ge", 0.3707, 0.63, 0.4065], ["Ge", 0.6235, 0.373, 0.4066], ["Ge", 0.8686, 0.1317, 0.4095], ["Ge", 0.6307, 0.8752, 0.416], ["Ge", 0.8727, 0.606, 0.4046], ["Ge", 0.9964, 0.2493, 0.3626], ["Ge", 0.2485, 0.9945, 0.3652], ["Ge", 0.9946, 0.7481, 0.3638], ["Ge", 0.2523, 0.5007, 0.3617], ["Ge", 0.4964, 0.2488, 0.3626], ["Ge", 0.7505, 0.9964, 0.3649], ["Ge", 0.5013, 0.7586, 0.3651], ["Ge", 0.7462, 0.4918, 0.3602], ["Ge", 0.125, 0.125, 0.3171], ["Ge", 0.375, 0.375, 0.3171], ["Ge", 0.125, 0.625, 0.3171], ["Ge", 0.375, 0.875, 0.3171], ["Ge", 0.625, 0.125, 0.3171], ["Ge", 0.875, 0.375, 0.3171], ["Ge", 0.625, 0.625, 0.3171], ["Ge", 0.875, 0.875, 0.3171], ["Ge", 0.0, 0.0, 0.2718], ["Ge", 0.25, 0.25, 0.2718], ["Ge", 0.0, 0.5, 0.2718], ["Ge", 0.25, 0.75, 0.2718], ["Ge", 0.5, 0.0, 0.2718], ["Ge", 0.75, 0.25, 0.2718], ["Ge", 0.5, 0.5, 0.2718], ["Ge", 0.75, 0.75, 0.2718], ["Ge", 0.125, 0.375, 0.2265], ["Ge", 0.375, 0.125, 0.2265], ["Ge", 0.125, 0.875, 0.2265], ["Ge", 0.375, 0.625, 0.2265], ["Ge", 0.625, 0.375, 0.2265], ["Ge", 0.875, 0.125, 0.2265], ["Ge", 0.625, 0.875, 0.2265], ["Ge", 0.875, 0.625, 0.2265], ["Ge", 0.0, 0.25, 0.1812], ["Ge", 0.25, 0.0, 0.1812], ["Ge", 0.0, 0.75, 0.1812], ["Ge", 0.25, 0.5, 0.1812], ["Ge", 0.5, 0.25, 0.1812], ["Ge", 0.75, 0.0, 0.1812], ["Ge", 0.5, 0.75, 0.1812], ["Ge", 0.75, 0.5, 0.1812], ["Ge", 0.125, 0.125, 0.1359], ["Ge", 0.375, 0.375, 0.1359], ["Ge", 0.125, 0.625, 0.1359], ["Ge", 0.375, 0.875, 0.1359], ["Ge", 0.625, 0.125, 0.1359], ["Ge", 0.875, 0.375, 0.1359], ["Ge", 0.625, 0.625, 0.1359], ["Ge", 0.875, 0.875, 0.1359], ["Ge", 0.0017, 0.996, 0.0899], ["Ge", 0.2526, 0.2511, 0.093], ["Ge", 0.0015, 0.5094, 0.0901], ["Ge", 0.2499, 0.7498, 0.0873], ["Ge", 0.5091, 0.9944, 0.0875], ["Ge", 0.7476, 0.2475, 0.0901], ["Ge", 0.5061, 0.5026, 0.0877], ["Ge", 0.7457, 0.7507, 0.0885], ["Ge", 0.143, 0.3902, 0.049], ["Ge", 0.383, 0.1326, 0.0486], ["Ge", 0.1255, 0.878, 0.0406], ["Ge", 0.3772, 0.6252, 0.0402], ["Ge", 0.6363, 0.3758, 0.0411], ["Ge", 0.8666, 0.1142, 0.0467], ["Ge", 0.6382, 0.8769, 0.0367], ["Ge", 0.8757, 0.6312, 0.0432], ["Ge", 0.0036, 0.2563, 0.0177], ["Ge", 0.2276, 0.049, 0.004], ["Ge", 0.9743, 0.7758, 0.9948], ["Ge", 0.3146, 0.4453, 0.9991], ["Ge", 0.4759, 0.2773, 0.0001], ["Ge", 0.7825, 0.99, 0.9846], ["Ge", 0.4907, 0.7631, 0.9913], ["Ge", 0.8042, 0.4649, 0.9972], ["O", 0.1454, 0.189, 0.8011], ["O", 0.2631, 0.2692, 0.5028], ["N", 0.0964, 0.622, 0.4757], ["O", 0.3973, 0.3654, 0.6244], ["Al", 0.2657, 0.2022, 0.8432], ["Al", 0.7141, 0.9913, 0.879], ["Zr", 0.1996, 0.4406, 0.8925], ["N", 0.6336, 0.6462, 0.7193], ["Al", 0.1221, 0.3516, 0.789], ["Zr", 0.9743, 0.3537, 0.5732], ["O", 0.9533, 0.4556, 0.5042], ["Zr", 0.4782, 0.5257, 0.91], ["O", 0.6438, 0.2461, 0.5997], ["O", 0.6785, 0.8904, 0.7321], ["N", 0.0, 0.4655, 0.7969], ["Al", 0.4232, 0.0171, 0.7387], ["N", 0.8635, 0.0581, 0.8674], ["O", 0.247, 0.2355, 0.6714], ["Al", 0.7568, 0.7493, 0.7319], ["O", 0.5314, 0.0548, 0.6968], ["N", 0.7181, 0.0581, 0.9409], ["O", 0.721, 0.2462, 0.5074], ["Zr", 0.6221, 0.1958, 0.7268], ["Al", 0.1098, 0.8442, 0.8304], ["O", 0.172, 0.4969, 0.6588], ["Zr", 0.6829, 0.6049, 0.8071], ["O", 0.0682, 0.0864, 0.7127], ["Al", 0.3734, 0.368, 0.5236], ["O", 0.8628, 0.787, 0.6919], ["O", 0.2594, 0.7981, 0.8389], ["Al", 0.8057, 0.5524, 0.6136], ["O", 0.8875, 0.2069, 0.6047], ["O", 0.7348, 0.196, 0.7758], ["O", 0.0026, 0.7975, 0.8713], ["O", 0.2255, 0.3695, 0.8329], ["Zr", 0.4655, 0.7102, 0.7298], ["O", 0.0311, 0.6054, 0.7194], ["O", 0.0658, 0.0, 0.5975], ["O", 0.7012, 0.4506, 0.7722], ["N", 0.8254, 0.6778, 0.779], ["Zr", 0.2199, 0.5469, 0.7128], ["N", 0.6196, 0.6141, 0.4789], ["Al", 0.7127, 0.915, 0.5803], ["N", 0.3596, 0.0792, 0.8665], ["Al", 0.9668, 0.483, 0.8551], ["O", 0.0311, 0.2049, 0.5423], ["O", 0.2516, 0.9868, 0.652], ["N", 0.4714, 0.3194, 0.7408], ["O", 0.1365, 0.3535, 0.5994], ["O", 0.7763, 0.2806, 0.9063], ["O", 0.3672, 0.8742, 0.7433], ["N", 0.1304, 0.182, 0.9938], ["Al", 0.6693, 0.9813, 0.6828], ["O", 0.2807, 0.634, 0.6129], ["O", 0.1315, 0.9722, 0.8684], ["Al", 0.7397, 0.4303, 0.8997], ["O", 0.9176, 0.3584, 0.9856], ["N", 0.9106, 0.9016, 0.9662], ["Zr", 0.2738, 0.7923, 0.6462], ["Al", 0.3774, 0.1495, 0.9195], ["O", 0.7232, 0.9673, 0.8187], ["O", 0.0146, 0.1427, 0.9174], ["N", 0.5212, 0.0533, 0.7816], ["O", 0.537, 0.0669, 0.5129], ["O", 0.809, 0.5029, 0.8555], ["N", 0.6692, 0.3404, 0.6844], ["Al", 0.0219, 0.8499, 0.598], ["Al", 0.2262, 0.7981, 0.7612], ["O", 0.0853, 0.7854, 0.644], ["O", 0.2073, 0.0044, 0.5321], ["Al", 0.8018, 0.7818, 0.6377], ["O", 0.3535, 0.5383, 0.8614], ["O", 0.2029, 0.7837, 0.9239], ["O", 0.0158, 0.3617, 0.8865], ["Al", 0.1786, 0.5111, 0.6011], ["Al", 0.9914, 0.6987, 0.6776], ["O", 0.504, 0.5457, 0.7908], ["N", 0.3111, 0.4779, 0.9421], ["N", 0.5009, 0.2248, 0.9458], ["Al", 0.5623, 0.7818, 0.9064], ["O", 0.937, 0.28, 0.7316], ["Zr", 0.5837, 0.4652, 0.7181], ["Al", 0.2662, 0.2839, 0.619], ["Al", 0.9819, 0.6255, 0.7735], ["Zr", 0.8491, 0.3501, 0.7781], ["O", 0.9067, 0.6496, 0.6346], ["O", 0.2885, 0.7795, 0.4952], ["O", 0.4147, 0.2597, 0.8255], ["O", 0.0104, 0.6697, 0.9566], ["O", 0.2807, 0.8674, 0.5868], ["O", 0.5882, 0.4112, 0.8901], ["Al", 0.6475, 0.1894, 0.9199], ["N", 0.2388, 0.3881, 0.7496], ["O", 0.3196, 0.6671, 0.7736], ["O", 0.7567, 0.5072, 0.947], ["Al", 0.7612, 0.2625, 0.6397], ["Al", 0.615, 0.9212, 0.7843], ["O", 0.6548, 0.8111, 0.5459], ["O", 0.3035, 0.1153, 0.732], ["O", 0.547, 0.4922, 0.5769], ["Al", 0.4068, 0.564, 0.5885], ["Zr", 0.2989, 0.9069, 0.8964], ["O", 0.5433, 0.6615, 0.9492], ["O", 0.6896, 0.6573, 0.6246], ["Al", 0.0779, 0.7064, 0.9088], ["O", 0.8467, 0.7262, 0.4921], ["O", 0.9278, 0.0597, 0.7709], ["Zr", 0.6378, 0.6432, 0.5464], ["N", 0.7712, 0.1138, 0.6857], ["Al", 0.0851, 0.0667, 0.771], ["O", 0.0894, 0.7299, 0.7887], ["Al", 0.526, 0.345, 0.5946], ["Zr", 0.3891, 0.4098, 0.7937], ["Al", 0.8211, 0.0943, 0.8109], ["O", 0.0824, 0.5731, 0.8792], ["O", 0.1271, 0.1325, 0.4675], ["O", 0.8051, 0.5812, 0.558], ["N", 0.2686, 0.0495, 0.9467], ["O", 0.5647, 0.6454, 0.868], ["Zr", 0.9738, 0.9643, 0.9017], ["O", 0.2564, 0.1634, 0.5834], ["Zr", 0.9145, 0.0654, 0.5658], ["Al", 0.2048, 0.0923, 0.688], ["O", 0.0413, 0.5365, 0.5759], ["Al", 0.5633, 0.7553, 0.6304], ["O", 0.4466, 0.7731, 0.6669], ["O", 0.9443, 0.0035, 0.5048], ["O", 0.305, 0.4757, 0.5581], ["O", 0.4078, 0.5506, 0.7056], ["Al", 0.2235, 0.0146, 0.5948], ["N", 0.8673, 0.8759, 0.5937], ["O", 0.2414, 0.253, 0.9023], ["O", 0.692, 0.8477, 0.8955], ["Al", 0.3251, 0.2729, 0.72], ["O", 0.5544, 0.7715, 0.7921], ["O", 0.8927, 0.2485, 0.8275], ["N", 0.6615, 0.8825, 0.6365], ["O", 0.0788, 0.7814, 0.5502], ["Al", 0.6227, 0.1742, 0.5447], ["O", 0.4848, 0.2782, 0.5457], ["O", 0.4882, 0.6978, 0.5853], ["Al", 0.9094, 0.1296, 0.7182], ["Al", 0.2169, 0.8506, 0.5357], ["O", 0.4513, 0.835, 0.871], ["O", 0.6098, 0.118, 0.8703], ["Al", 0.1515, 0.1648, 0.937], ["O", 0.8374, 0.4048, 0.6184], ["O", 0.4193, 0.4379, 0.4781], ["Al", 0.1763, 0.1552, 0.5293], ["Zr", 0.9688, 0.6423, 0.5287], ["O", 0.7295, 0.0581, 0.5616], ["O", 0.4575, 0.8613, 0.9493], ["Al", 0.9146, 0.2236, 0.884], ["Al", 0.4901, 0.1175, 0.8335], ["O", 0.2232, 0.7353, 0.7063], ["Zr", 0.4098, 0.6996, 0.8303], ["O", 0.1513, 0.9325, 0.7815]]}, "structure_after_r2scan": {"lattice_angstrom": [[11.361, 0.0, 0.0], [0.0, 11.361, 0.0], [0.0, 0.0, 31.349]], "sites_fractional": [["Ge", 0.0054, 0.0233, 0.4575], ["Ge", 0.2338, 0.2297, 0.4486], ["Ge", 0.0118, 0.5082, 0.4485], ["Ge", 0.2178, 0.7117, 0.4547], ["Ge", 0.5563, 0.0522, 0.4583], ["Ge", 0.707, 0.2152, 0.4538], ["Ge", 0.5159, 0.5187, 0.4501], ["Ge", 0.7364, 0.7042, 0.4545], ["Ge", 0.1267, 0.3732, 0.4053], ["Ge", 0.3857, 0.1152, 0.4107], ["Ge", 0.1188, 0.8731, 0.4121], ["Ge", 0.3726, 0.6293, 0.4066], ["Ge", 0.6245, 0.372, 0.4073], ["Ge", 0.8694, 0.1301, 0.4095], ["Ge", 0.631, 0.8745, 0.4163], ["Ge", 0.8712, 0.6143, 0.4023], ["Ge", 0.9968, 0.2482, 0.3629], ["Ge", 0.2488, 0.9959, 0.3655], ["Ge", 0.9973, 0.7516, 0.3634], ["Ge", 0.253, 0.5007, 0.3621], ["Ge", 0.4963, 0.2491, 0.363], ["Ge", 0.75, 0.9959, 0.3649], ["Ge", 0.5029, 0.7581, 0.3653], ["Ge", 0.7457, 0.4926, 0.3606], ["Ge", 0.125, 0.125, 0.3171], ["Ge", 0.375, 0.375, 0.3171], ["Ge", 0.125, 0.625, 0.3171], ["Ge", 0.375, 0.875, 0.3171], ["Ge", 0.625, 0.125, 0.3171], ["Ge", 0.875, 0.375, 0.3171], ["Ge", 0.625, 0.625, 0.3171], ["Ge", 0.875, 0.875, 0.3171], ["Ge", 0.0, 0.0, 0.2718], ["Ge", 0.25, 0.25, 0.2718], ["Ge", 0.0, 0.5, 0.2718], ["Ge", 0.25, 0.75, 0.2718], ["Ge", 0.5, 0.0, 0.2718], ["Ge", 0.75, 0.25, 0.2718], ["Ge", 0.5, 0.5, 0.2718], ["Ge", 0.75, 0.75, 0.2718], ["Ge", 0.125, 0.375, 0.2265], ["Ge", 0.375, 0.125, 0.2265], ["Ge", 0.125, 0.875, 0.2265], ["Ge", 0.375, 0.625, 0.2265], ["Ge", 0.625, 0.375, 0.2265], ["Ge", 0.875, 0.125, 0.2265], ["Ge", 0.625, 0.875, 0.2265], ["Ge", 0.875, 0.625, 0.2265], ["Ge", 0.0, 0.25, 0.1812], ["Ge", 0.25, 0.0, 0.1812], ["Ge", 0.0, 0.75, 0.1812], ["Ge", 0.25, 0.5, 0.1812], ["Ge", 0.5, 0.25, 0.1812], ["Ge", 0.75, 0.0, 0.1812], ["Ge", 0.5, 0.75, 0.1812], ["Ge", 0.75, 0.5, 0.1812], ["Ge", 0.125, 0.125, 0.1359], ["Ge", 0.375, 0.375, 0.1359], ["Ge", 0.125, 0.625, 0.1359], ["Ge", 0.375, 0.875, 0.1359], ["Ge", 0.625, 0.125, 0.1359], ["Ge", 0.875, 0.375, 0.1359], ["Ge", 0.625, 0.625, 0.1359], ["Ge", 0.875, 0.875, 0.1359], ["Ge", 0.0006, 0.9951, 0.0906], ["Ge", 0.2518, 0.249, 0.0938], ["Ge", 0.9995, 0.5091, 0.0911], ["Ge", 0.2481, 0.7509, 0.0882], ["Ge", 0.5057, 0.9959, 0.0886], ["Ge", 0.7442, 0.2486, 0.0905], ["Ge", 0.5064, 0.5027, 0.088], ["Ge", 0.7463, 0.7499, 0.0895], ["Ge", 0.14, 0.3873, 0.051], ["Ge", 0.3788, 0.1302, 0.0487], ["Ge", 0.1227, 0.8772, 0.0411], ["Ge", 0.3714, 0.6219, 0.042], ["Ge", 0.6304, 0.3724, 0.0406], ["Ge", 0.8624, 0.1121, 0.0485], ["Ge", 0.6311, 0.8743, 0.039], ["Ge", 0.8743, 0.6293, 0.0445], ["Ge", 0.9983, 0.254, 0.0197], ["Ge", 0.2218, 0.0479, 0.0046], ["Ge", 0.9683, 0.7757, 0.9965], ["Ge", 0.3072, 0.4434, 0.0002], ["Ge", 0.4658, 0.2756, 0.0005], ["Ge", 0.7739, 0.9879, 0.9876], ["Ge", 0.4834, 0.7585, 0.9933], ["Ge", 0.8001, 0.4637, 0.9991], ["O", 0.1314, 0.182, 0.8026], ["O", 0.2617, 0.2612, 0.5047], ["N", 0.0994, 0.6216, 0.4743], ["O", 0.3999, 0.338, 0.629], ["Al", 0.2538, 0.1995, 0.8436], ["Al", 0.6987, 0.9853, 0.8794], ["Zr", 0.1872, 0.4352, 0.8932], ["N", 0.619, 0.6387, 0.7174], ["Al", 0.1089, 0.344, 0.79], ["Zr", 0.9757, 0.3363, 0.5843], ["O", 0.9384, 0.4684, 0.4958], ["Zr", 0.4638, 0.5226, 0.912], ["O", 0.6437, 0.2422, 0.6008], ["O", 0.6667, 0.8816, 0.7331], ["N", 0.9845, 0.4556, 0.798], ["Al", 0.4101, 0.0072, 0.7407], ["N", 0.8477, 0.0524, 0.87], ["O", 0.2352, 0.2225, 0.6737], ["Al", 0.7423, 0.7384, 0.7323], ["O", 0.5171, 0.0437, 0.6982], ["N", 0.704, 0.0567, 0.9447], ["O", 0.7194, 0.2427, 0.5083], ["Zr", 0.605, 0.1847, 0.7289], ["Al", 0.0943, 0.836, 0.8308], ["O", 0.1593, 0.5114, 0.6599], ["Zr", 0.6739, 0.595, 0.8108], ["O", 0.0538, 0.0761, 0.7139], ["Al", 0.3725, 0.3599, 0.5253], ["O", 0.8497, 0.7745, 0.6925], ["O", 0.2506, 0.7987, 0.8344], ["Al", 0.7996, 0.5434, 0.6144], ["O", 0.8853, 0.1929, 0.6115], ["O", 0.7203, 0.1875, 0.7772], ["O", 0.9872, 0.7908, 0.8726], ["O", 0.2134, 0.3644, 0.8335], ["Zr", 0.4533, 0.7013, 0.7297], ["O", 0.0165, 0.5984, 0.7214], ["O", 0.0594, 0.9891, 0.5987], ["O", 0.6907, 0.4445, 0.7736], ["N", 0.8099, 0.6705, 0.7806], ["Zr", 0.2054, 0.5428, 0.7161], ["N", 0.6199, 0.6115, 0.4792], ["Al", 0.7044, 0.9097, 0.5813], ["N", 0.3452, 0.0739, 0.8667], ["Al", 0.952, 0.4718, 0.856], ["O", 0.0274, 0.1996, 0.5469], ["O", 0.2416, 0.9759, 0.6543], ["N", 0.459, 0.3109, 0.7421], ["O", 0.1381, 0.3448, 0.6074], ["O", 0.764, 0.2744, 0.9094], ["O", 0.3586, 0.8634, 0.7467], ["N", 0.1232, 0.1803, 0.9947], ["Al", 0.6565, 0.9723, 0.6838], ["O", 0.2729, 0.6312, 0.6093], ["O", 0.116, 0.9638, 0.8688], ["Al", 0.7288, 0.4252, 0.9031], ["O", 0.9133, 0.3567, 0.9882], ["N", 0.9022, 0.9019, 0.9687], ["Zr", 0.2596, 0.7827, 0.6481], ["Al", 0.363, 0.144, 0.9196], ["O", 0.7098, 0.9607, 0.8205], ["O", 0.0003, 0.1344, 0.9194], ["N", 0.5099, 0.0458, 0.7829], ["O", 0.537, 0.0636, 0.5127], ["O", 0.7944, 0.497, 0.8579], ["N", 0.6596, 0.3312, 0.6873], ["Al", 0.0128, 0.8395, 0.5988], ["Al", 0.2171, 0.7894, 0.7657], ["O", 0.0744, 0.778, 0.6457], ["O", 0.1982, 0.9952, 0.5327], ["Al", 0.7924, 0.7748, 0.6381], ["O", 0.3403, 0.5352, 0.8636], ["O", 0.1943, 0.7709, 0.9209], ["O", 0.0019, 0.3523, 0.8878], ["Al", 0.1751, 0.5037, 0.6025], ["Al", 0.9806, 0.6888, 0.6784], ["O", 0.4957, 0.5381, 0.7943], ["N", 0.2972, 0.4731, 0.9434], ["N", 0.4856, 0.2166, 0.947], ["Al", 0.5487, 0.7757, 0.9087], ["O", 0.924, 0.2703, 0.7314], ["Zr", 0.5732, 0.4561, 0.7193], ["Al", 0.2674, 0.2674, 0.622], ["Al", 0.9663, 0.6172, 0.7752], ["Zr", 0.8353, 0.34, 0.7776], ["O", 0.9006, 0.6434, 0.6336], ["O", 0.2894, 0.7716, 0.4987], ["O", 0.4036, 0.2556, 0.8268], ["O", 0.0001, 0.6698, 0.9582], ["O", 0.2729, 0.8598, 0.5886], ["O", 0.5768, 0.4057, 0.8965], ["Al", 0.6322, 0.1865, 0.9214], ["N", 0.225, 0.3792, 0.7503], ["O", 0.3076, 0.6523, 0.7752], ["O", 0.7559, 0.5064, 0.9487], ["Al", 0.7523, 0.249, 0.6443], ["Al", 0.604, 0.9127, 0.7852], ["O", 0.6567, 0.8045, 0.5452], ["O", 0.2894, 0.1047, 0.7348], ["O", 0.5365, 0.4882, 0.5792], ["Al", 0.3987, 0.568, 0.5849], ["Zr", 0.2836, 0.9025, 0.8951], ["O", 0.5323, 0.6553, 0.9516], ["O", 0.6826, 0.65, 0.6238], ["Al", 0.0639, 0.6984, 0.9092], ["O", 0.8475, 0.723, 0.4928], ["O", 0.914, 0.0534, 0.7728], ["Zr", 0.6347, 0.6385, 0.5476], ["N", 0.7568, 0.1052, 0.6871], ["Al", 0.0711, 0.0593, 0.7722], ["O", 0.0763, 0.717, 0.7918], ["Al", 0.5233, 0.3387, 0.597], ["Zr", 0.3772, 0.4045, 0.7937], ["Al", 0.8082, 0.0893, 0.8127], ["O", 0.065, 0.5637, 0.8808], ["O", 0.1213, 0.1312, 0.4697], ["O", 0.7995, 0.5702, 0.5586], ["N", 0.2546, 0.0427, 0.9468], ["O", 0.5542, 0.6403, 0.8704], ["Zr", 0.9594, 0.9573, 0.9025], ["O", 0.2509, 0.1526, 0.5846], ["Zr", 0.908, 0.056, 0.5686], ["Al", 0.1919, 0.0804, 0.6903], ["O", 0.0373, 0.5159, 0.5746], ["Al", 0.5538, 0.7466, 0.6317], ["O", 0.4338, 0.7624, 0.6668], ["O", 0.9385, 0.0011, 0.5062], ["O", 0.3015, 0.4619, 0.5609], ["O", 0.3936, 0.5405, 0.7084], ["Al", 0.2164, 0.0049, 0.5966], ["N", 0.8592, 0.8736, 0.5956], ["O", 0.2287, 0.2478, 0.9034], ["O", 0.6777, 0.8467, 0.9002], ["Al", 0.3116, 0.263, 0.7218], ["O", 0.5453, 0.7627, 0.7936], ["O", 0.8759, 0.2413, 0.8291], ["N", 0.6509, 0.8744, 0.637], ["O", 0.0719, 0.7696, 0.5517], ["Al", 0.6205, 0.1711, 0.5457], ["O", 0.4851, 0.2724, 0.547], ["O", 0.4841, 0.6977, 0.5839], ["Al", 0.8956, 0.1196, 0.7192], ["Al", 0.2094, 0.8415, 0.5377], ["O", 0.4362, 0.8253, 0.8736], ["O", 0.5947, 0.111, 0.8726], ["Al", 0.1384, 0.159, 0.9373], ["O", 0.8329, 0.3967, 0.6228], ["O", 0.4189, 0.4387, 0.4816], ["Al", 0.1708, 0.1473, 0.5309], ["Zr", 0.9625, 0.6273, 0.5286], ["O", 0.7239, 0.0534, 0.5634], ["O", 0.4482, 0.8573, 0.9523], ["Al", 0.9013, 0.2171, 0.8856], ["Al", 0.4766, 0.1121, 0.8342], ["O", 0.2128, 0.7316, 0.7094], ["Zr", 0.4004, 0.6919, 0.8307], ["O", 0.132, 0.9229, 0.7817]]}, "definitions": "The barrier for holes is the channel's valence edge less the insulator's, and that for electrons is the insulator's conduction edge less the channel's. By our own rule, the glass's valence edge passes over one filled level for every 20 anions, which in oxides usually puts it 0.2 to 0.7 eV under the highest, and with nitrogen can put it further. Its conduction edge passes over up to as many empty levels that are spread over fewer than ten atoms.", "run_times": ["r²SCAN and HSE06 on the channel's crystal in our DFT code (8 atoms): 44 s on 16 vCPUs (Intel Xeon).", "melt, quench and vibrations of the glass with PET-MAD, 6 runs (115 atoms): 2,243 to 3,361 s each on 4 vCPUs (AMD EPYC).", "r²SCAN relaxation of the glass in our DFT code, 6 runs (115 atoms): 124 to 427 s each on 16 vCPUs (AMD EPYC).", "levels of the glass in our DFT code, once with HSE06 and twice with dielectric-dependent PBE0, 6 runs (115 atoms): 169 to 324 s each on 16 vCPUs (AMD EPYC, Intel Xeon).", "melt and quench of the insulator on the channel with PET-MAD, 10 runs (245 atoms): 569 to 1,751 s each on 16 vCPUs (AMD EPYC, Intel Xeon).", "r²SCAN relaxation of the stack in our DFT code, 10 runs (245 atoms): 228 to 1,145 s each on 16 vCPUs (AMD EPYC, Intel Xeon)."]}